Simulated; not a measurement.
{"series": "Ions by the loss of Cl from MH3Cl, in the gas", "what_changes": "the central atom, M", "about": "These values are gathered from the members' own records, and the series may have further members that aren't given here. A pair of members is compared in the methods that have both. The methods disagree on it if two put it in opposite orders, each by more than any stated margin, and it's otherwise too close to tell if one is within that margin. Signs are counted likewise. A percentage is null where the mean size is within the margin. Agreement between methods doesn't show that they're right.", "quantities": [{"quantity": "the threshold at 0 K of dissociative attachment, with the electron on what is lost, in eV", "methods_and_checks": ["A threshold is the least energy that an electron has to bring for the parts at rest, with no barrier or resonance calculated, and a negative one means that the step gives out energy. Single points in PySCF, in a triple-zeta basis with diffuse functions (quadruple zeta for CCSD(T)), on ωB97X-D3(BJ) structures, with a shared spin–orbit shift and, unless the value is vertical, zero-point energy. A member may never have been made. Each ion has the lowest form that any start reached. Other isomers weren't searched for, and may lie lower. Thresholds of attachment aren't checked against measurements."], "members": [{"member": "e⁻ + TiH3Cl → TiH3 + Cl⁻", "ωB97M-V": 0.75, "PBE0-D3(BJ)": 0.88, "r²SCAN-D4": 1.12, "B2GP-PLYP-D3(BJ)": 0.99, "CCSD(T)": 1.04}, {"member": "e⁻ + ZrH3Cl → ZrH3 + Cl⁻", "ωB97M-V": 1.69, "PBE0-D3(BJ)": 1.71, "r²SCAN-D4": 1.73, "B2GP-PLYP-D3(BJ)": 1.8, "CCSD(T)": 1.77}, {"member": "e⁻ + HfH3Cl → HfH3 + Cl⁻", "ωB97M-V": 2.03, "PBE0-D3(BJ)": 2.02, "r²SCAN-D4": 2.04, "B2GP-PLYP-D3(BJ)": 2.13, "CCSD(T)": 2.08}, {"member": "e⁻ + CH3Cl → CH3 + Cl⁻", "ωB97M-V": 0.0, "PBE0-D3(BJ)": 0.02, "r²SCAN-D4": -0.18, "B2GP-PLYP-D3(BJ)": -0.07, "CCSD(T)": -0.03}, {"member": "e⁻ + SiH3Cl → SiH3 + Cl⁻", "ωB97M-V": 1.11, "PBE0-D3(BJ)": 1.02, "r²SCAN-D4": 0.95, "B2GP-PLYP-D3(BJ)": 1.07, "CCSD(T)": 1.08}, {"member": "e⁻ + GeH3Cl → GeH3 + Cl⁻", "ωB97M-V": 0.51, "PBE0-D3(BJ)": 0.55, "r²SCAN-D4": 0.47, "B2GP-PLYP-D3(BJ)": 0.57, "CCSD(T)": 0.55}, {"member": "e⁻ + SnH3Cl → SnH3 + Cl⁻", "ωB97M-V": 0.37, "PBE0-D3(BJ)": 0.4, "r²SCAN-D4": 0.34, "B2GP-PLYP-D3(BJ)": 0.41, "CCSD(T)": 0.41}], "agreement": {"margin": 0.05, "all methods": {"on_each_member's_sign": {"agree": 6, "disagree": 0, "too_close_to_tell": 1}, "on_each_pair's_order": {"agree": 20, "disagree": 1}}, "PBE0-D3(BJ) against ωB97M-V": {"on_each_member's_sign": {"agree": 6, "disagree": 0, "too_close_to_tell": 1}, "on_each_pair's_order": {"agree": 21, "disagree": 0}, "mean_difference": 0.02, "mean_absolute_difference_as_percent_of_the_mean_size": 5.3, "mean_absolute_difference_in_changes_between_members_as_percent_of_their_mean_size": 8.3}, "r²SCAN-D4 against ωB97M-V": {"on_each_member's_sign": {"agree": 6, "disagree": 0, "too_close_to_tell": 1}, "on_each_pair's_order": {"agree": 20, "disagree": 1}, "mean_difference": 0.00143, "mean_absolute_difference_as_percent_of_the_mean_size": 12.8, "mean_absolute_difference_in_changes_between_members_as_percent_of_their_mean_size": 22.5}, "B2GP-PLYP-D3(BJ) against ωB97M-V": {"on_each_member's_sign": {"agree": 6, "disagree": 0, "too_close_to_tell": 1}, "on_each_pair's_order": {"agree": 21, "disagree": 0}, "mean_difference": 0.0629, "mean_absolute_difference_as_percent_of_the_mean_size": 10.2, "mean_absolute_difference_in_changes_between_members_as_percent_of_their_mean_size": 13.8}, "CCSD(T) against ωB97M-V": {"on_each_member's_sign": {"agree": 6, "disagree": 0, "too_close_to_tell": 1}, "on_each_pair's_order": {"agree": 20, "disagree": 0, "too_close_to_tell": 1}, "mean_difference": 0.0629, "mean_absolute_difference_as_percent_of_the_mean_size": 8.7, "mean_absolute_difference_in_changes_between_members_as_percent_of_their_mean_size": 12.8}}}, {"quantity": "the threshold at 0 K of dissociative ionisation, in eV", "methods_and_checks": ["A threshold is the least energy that an electron has to bring for the parts at rest, with no barrier or resonance calculated, and a negative one means that the step gives out energy. Single points in PySCF, in a triple-zeta basis with diffuse functions (quadruple zeta for CCSD(T)), on ωB97X-D3(BJ) structures, with a shared spin–orbit shift and, unless the value is vertical, zero-point energy. A member may never have been made. Each ion has the lowest form that any start reached. Other isomers weren't searched for, and may lie lower. The check that follows covers only the members that are marked as within it. On 16 measured thresholds of dissociative ionisation (of halomethanes, three hydrides and three carbonyls), ωB97M-V is off by a mean of 0.25 eV (2.1%), which passes the limit of 3% that was set beforehand, as do its trends."], "members": [{"member": "e⁻ + TiH3Cl → TiH3⁺ (rearranged) + Cl + 2 e⁻", "note": "TiH3⁺ has 1 new H–H contact at a bonding distance (0.77 Å). So this value isn't comparable with an intact ion's. ωB97M-V is 0.40 eV from CCSD(T) for this value, so the main value is unsure. CCSD(T) is unsure, since its triples move it by 0.62 eV for this value.", "ωB97M-V": 11.4, "PBE0-D3(BJ)": 11.44, "r²SCAN-D4": 11.89, "B2GP-PLYP-D3(BJ)": 11.5, "CCSD(T)": 11.8}, {"member": "e⁻ + ZrH3Cl → ZrH3⁺ + Cl + 2 e⁻", "ωB97M-V": 12.68, "PBE0-D3(BJ)": 12.69, "r²SCAN-D4": 12.81, "B2GP-PLYP-D3(BJ)": 12.75, "CCSD(T)": 12.72}, {"member": "e⁻ + HfH3Cl → HfH3⁺ + Cl + 2 e⁻", "ωB97M-V": 12.92, "PBE0-D3(BJ)": 12.89, "r²SCAN-D4": 13.06, "B2GP-PLYP-D3(BJ)": 12.95, "CCSD(T)": 12.91}, {"member": "e⁻ + CH3Cl → CH3⁺ + Cl + 2 e⁻", "note": "It's within the check.", "ωB97M-V": 13.32, "PBE0-D3(BJ)": 13.53, "r²SCAN-D4": 13.54, "B2GP-PLYP-D3(BJ)": 13.21, "CCSD(T)": 13.3}, {"member": "e⁻ + SiH3Cl → SiH3⁺ + Cl + 2 e⁻", "ωB97M-V": 12.67, "PBE0-D3(BJ)": 12.76, "r²SCAN-D4": 12.86, "B2GP-PLYP-D3(BJ)": 12.59, "CCSD(T)": 12.7}, {"member": "e⁻ + GeH3Cl → GeH3⁺ + Cl + 2 e⁻", "ωB97M-V": 11.99, "PBE0-D3(BJ)": 12.08, "r²SCAN-D4": 12.2, "B2GP-PLYP-D3(BJ)": 11.98, "CCSD(T)": 12.05}, {"member": "e⁻ + SnH3Cl → SnH3⁺ + Cl + 2 e⁻", "ωB97M-V": 11.52, "PBE0-D3(BJ)": 11.55, "r²SCAN-D4": 11.65, "B2GP-PLYP-D3(BJ)": 11.48, "CCSD(T)": 11.55}], "agreement": {"margin": 0.05, "all methods": {"on_each_member's_sign": {"agree": 7, "disagree": 0}, "on_each_pair's_order": {"agree": 19, "disagree": 2}}, "PBE0-D3(BJ) against ωB97M-V": {"on_each_member's_sign": {"agree": 7, "disagree": 0}, "on_each_pair's_order": {"agree": 20, "disagree": 0, "too_close_to_tell": 1}, "mean_difference": 0.0629, "mean_absolute_difference_as_percent_of_the_mean_size": 0.6, "mean_absolute_difference_in_changes_between_members_as_percent_of_their_mean_size": 10.2}, "r²SCAN-D4 against ωB97M-V": {"on_each_member's_sign": {"agree": 7, "disagree": 0}, "on_each_pair's_order": {"agree": 19, "disagree": 1, "too_close_to_tell": 1}, "mean_difference": 0.216, "mean_absolute_difference_as_percent_of_the_mean_size": 1.7, "mean_absolute_difference_in_changes_between_members_as_percent_of_their_mean_size": 14.4}, "B2GP-PLYP-D3(BJ) against ωB97M-V": {"on_each_member's_sign": {"agree": 7, "disagree": 0}, "on_each_pair's_order": {"agree": 19, "disagree": 0, "too_close_to_tell": 2}, "mean_difference": -0.00571, "mean_absolute_difference_as_percent_of_the_mean_size": 0.5, "mean_absolute_difference_in_changes_between_members_as_percent_of_their_mean_size": 10.8}, "CCSD(T) against ωB97M-V": {"on_each_member's_sign": {"agree": 7, "disagree": 0}, "on_each_pair's_order": {"agree": 19, "disagree": 1, "too_close_to_tell": 1}, "mean_difference": 0.0757, "mean_absolute_difference_as_percent_of_the_mean_size": 0.7, "mean_absolute_difference_in_changes_between_members_as_percent_of_their_mean_size": 15.2}}}, {"quantity": "the threshold at 0 K of dissociative attachment, with the electron on what remains, in eV", "methods_and_checks": ["A threshold is the least energy that an electron has to bring for the parts at rest, with no barrier or resonance calculated, and a negative one means that the step gives out energy. Single points in PySCF, in a triple-zeta basis with diffuse functions (quadruple zeta for CCSD(T)), on ωB97X-D3(BJ) structures, with a shared spin–orbit shift and, unless the value is vertical, zero-point energy. A member may never have been made. Each ion has the lowest form that any start reached. Other isomers weren't searched for, and may lie lower. Thresholds of attachment aren't checked against measurements."], "members": [{"member": "e⁻ + TiH3Cl → TiH3⁻ + Cl", "ωB97M-V": 3.12, "PBE0-D3(BJ)": 3.21, "r²SCAN-D4": 3.55, "B2GP-PLYP-D3(BJ)": 3.41, "CCSD(T)": 3.45}, {"member": "e⁻ + ZrH3Cl → ZrH3⁻ + Cl", "note": "The singlet of ZrH3⁻ lies too close to its triplet to be sure of its spin.", "ωB97M-V": 4.55, "PBE0-D3(BJ)": 4.45, "r²SCAN-D4": 4.47, "B2GP-PLYP-D3(BJ)": 4.68, "CCSD(T)": 4.58}, {"member": "e⁻ + HfH3Cl → HfH3⁻ + Cl", "note": "The triplet of HfH3⁻ lies too close to its singlet to be sure of its spin. In the reference determinant of CCSD(T), HfH3⁻ is a mixture of spins (⟨S²⟩ is 0.38, against 0.00 for a pure singlet), which makes CCSD(T) less sure.", "ωB97M-V": 5.18, "PBE0-D3(BJ)": 5.03, "r²SCAN-D4": 5.0, "B2GP-PLYP-D3(BJ)": 5.14, "CCSD(T)": 4.97}, {"member": "e⁻ + CH3Cl → CH3⁻ + Cl", "ωB97M-V": 3.53, "PBE0-D3(BJ)": 3.61, "r²SCAN-D4": 3.52, "B2GP-PLYP-D3(BJ)": 3.48, "CCSD(T)": 3.44}, {"member": "e⁻ + SiH3Cl → SiH3⁻ + Cl", "ωB97M-V": 3.25, "PBE0-D3(BJ)": 3.23, "r²SCAN-D4": 3.25, "B2GP-PLYP-D3(BJ)": 3.33, "CCSD(T)": 3.23}, {"member": "e⁻ + GeH3Cl → GeH3⁻ + Cl", "ωB97M-V": 2.47, "PBE0-D3(BJ)": 2.49, "r²SCAN-D4": 2.47, "B2GP-PLYP-D3(BJ)": 2.55, "CCSD(T)": 2.47}, {"member": "e⁻ + SnH3Cl → SnH3⁻ + Cl", "ωB97M-V": 2.1, "PBE0-D3(BJ)": 2.09, "r²SCAN-D4": 2.07, "B2GP-PLYP-D3(BJ)": 2.1, "CCSD(T)": 2.05}], "agreement": {"margin": 0.05, "all methods": {"on_each_member's_sign": {"agree": 7, "disagree": 0}, "on_each_pair's_order": {"agree": 19, "disagree": 1, "too_close_to_tell": 1}}, "PBE0-D3(BJ) against ωB97M-V": {"on_each_member's_sign": {"agree": 7, "disagree": 0}, "on_each_pair's_order": {"agree": 20, "disagree": 0, "too_close_to_tell": 1}, "mean_difference": -0.0129, "mean_absolute_difference_as_percent_of_the_mean_size": 1.9, "mean_absolute_difference_in_changes_between_members_as_percent_of_their_mean_size": 8.1}, "r²SCAN-D4 against ωB97M-V": {"on_each_member's_sign": {"agree": 7, "disagree": 0}, "on_each_pair's_order": {"agree": 19, "disagree": 1, "too_close_to_tell": 1}, "mean_difference": 0.0186, "mean_absolute_difference_as_percent_of_the_mean_size": 3.0, "mean_absolute_difference_in_changes_between_members_as_percent_of_their_mean_size": 14.6}, "B2GP-PLYP-D3(BJ) against ωB97M-V": {"on_each_member's_sign": {"agree": 7, "disagree": 0}, "on_each_pair's_order": {"agree": 20, "disagree": 1}, "mean_difference": 0.07, "mean_absolute_difference_as_percent_of_the_mean_size": 2.8, "mean_absolute_difference_in_changes_between_members_as_percent_of_their_mean_size": 10.4}, "CCSD(T) against ωB97M-V": {"on_each_member's_sign": {"agree": 7, "disagree": 0}, "on_each_pair's_order": {"agree": 19, "disagree": 1, "too_close_to_tell": 1}, "mean_difference": -0.00143, "mean_absolute_difference_as_percent_of_the_mean_size": 3.0, "mean_absolute_difference_in_changes_between_members_as_percent_of_their_mean_size": 13.8}}}]}